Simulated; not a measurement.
{"formula": "CaHfO3", "space_group": "P4mm", "property": "refractive index and optical absorption", "method": {"name": "r²SCAN by independent particles, moved to HSE06's gap, without excitons, local fields, phonons or spin–orbit coupling", "program": "dft", "known_error": "In our tests on 54 crystals with direct gaps over 1.2 eV, it missed the refractive index measured below the gap by 3% on average, while Abbe numbers were about a quarter too high, and absorption near the edge was often only half the measured."}, "notes": ["The remaining notes are on the crystal's structure and ground state.", "The gap in r²SCAN is typically 20 to 30% too narrow, by our tests."], "caution": "The crystal's structure or ground state is in some doubt; see the notes after the results.", "structure": {"cell": {"a": 4.041, "c": 4.233}, "sites": [["Ca", "1a", 0, 0, 0], ["Hf", "1b", 0.5, 0.5, 0.6009], ["O", "1b", 0.5, 0.5, 0.136], ["O", "2c", 0.5, 0, 0.6801]], "relaxed_in": "r²SCAN", "starting_structure": "a guess, made by putting other elements into a known structure and scaling its cell"}, "values": {"refractive_index_at_long_wavelengths": 1.92, "electronic_permittivity": 3.7, "refractive_index_at_589_nm": 1.96, "refractive_index_at_589_nm_by_polarisation": {"across c": 1.96, "along c": 1.95}, "birefringence_at_long_wavelengths": 0.011, "birefringence_at_589_nm": 0.012, "abbe_number": 41, "onset_of_direct_absorption_at_1_per_μm_eV": 5.81, "onset_above_band_gap_eV": 0.64, "onset_of_direct_absorption_at_10_per_μm_eV": 6.36, "direct_absorption_at_589_nm_per_μm": 0, "efficiency_of_an_ideal_solar_cell_0.5_μm_thick_by_direct_absorption_percent": 0.0}, "ground_state": {"method": "r²SCAN", "program": "dft", "energy_above_hull_meV_per_atom": 131, "magnetic_order": "none"}, "notes_on_the_results": {"notes": ["Every transition is moved up by 0.91 eV, which makes the least direct gap 5.62 eV, as in HSE06. The band gap in HSE06 is 5.17 eV, and without phonons nothing is absorbed between the two.", "The transition across r²SCAN's least direct gap, at Γ, is allowed: its Kane energy 2|p|²/m is 1.17 eV, as a mean over polarisations (0.00 across c and 3.5 along c). That is summed over the 2 transitions within about 0.03 eV of the lowest.", "Some polarisation reaches 1 per μm at 5.64 eV, and at 5.93 eV all of them do, a spread of 0.29 eV. By axis, it is first reached at 5.93 eV across c and 5.64 eV along c.", "Up to 13 eV, the mean ε₂, smoothed by 0.1 eV, has peaks of 8.1 at 7.9 eV and 4.1 at 11.0 eV.", "The onsets share the error of HSE06's gap. In our tests on crystals other than halides to which it gave 4 to 6 eV, HSE06 missed 14 measured band gaps by 0.4 eV on average, nearly always too narrow, and 28 edges of absorption by as much, either way.", "The remaining notes are on the crystal's structure and ground state.", "The crystal's relaxation moved far from the starting structure.", "The crystal lies 131 meV per atom above another structure of this formula, one from the Materials Project in space group Pnma."]}, "run_times": {"this_property": ["HSE06 single point with band energies (5 atoms, 5×5×5 k-mesh, bands at 6 k-points): 10 s on 16 vCPUs (AMD EPYC).", "r²SCAN single point with independent-particle optics, 2 runs (5 atoms, 250 k-points): 9 s (1 k-point for the optics, 21 empty bands) and 70 s (26 empty bands, k·p interpolation between the k-points) on 4 vCPUs (AMD EPYC).", "Together these used 7.9 vCPU-minutes."]}}